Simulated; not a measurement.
{"formula": "C14H13AuCl2N4O2", "space_group": "P-1", "property": "Bader charges", "method": {"name": "r²SCAN+rVV10, with Bader's analysis of the density", "program": "our DFT code", "known_error": "In our tests on over 100 crystals, our DFT code's and VASP's mean charges of an element differed by 0.01 e in the median, and by about 0.3 e at most, in perchlorates, where our DFT code's match a calculation with all the electrons."}, "notes": ["Sites are numbered by element in the order of the structure's list, and are given only where an element's atoms differ by 0.05 e or more.", "A Bader charge is not an oxidation state: in a salt it's usually smaller, and in an alloy it also counts how the atoms share the space.", "Our own script averages the atoms' charges, and gives any maximum of the density on a bond between two like atoms of a non-metal or metalloid to those atoms.", "The values leave out spin–orbit coupling."], "caution": "The crystal's structure or ground state is in some doubt; see the notes after the results.", "values": {"mean_charges_e": {"Au": 0.94, "C": 0.42, "O": -1.23, "N": -1.26, "H": 0.12, "Cl": -0.45}, "charges_of_unlike_sites_e": {"C1": 0.02, "C2": 1.55, "C3": 0.48, "C4": 0.37, "C5": -0.01, "C6": 0.02, "C7": 0.58, "C8": 0.5, "C9": 0.4, "C10": -0.03, "C11": 0.54, "C12": 1.54, "C13": -0.03, "C14": -0.01, "N1": -1.17, "N2": -1.27, "N3": -1.3, "N4": -1.31, "H1": 0.08, "H2": 0.15, "H3": 0.05, "H4": 0.09, "H5": 0.05, "H6": 0.48, "H7": 0.12, "H8": 0.03, "H9": 0.19, "H10": 0.06, "H11": 0.08, "H12": 0.1, "H13": 0.09}, "mean_basin_volumes_Å3": {"Au": 18.8, "C": 9.1, "O": 17.9, "N": 12.9, "H": 5.8, "Cl": 29.6}}, "structure": {"cell": {"a": 7.151, "b": 10.039, "c": 10.644, "alpha": 87.58, "beta": 82.46, "gamma": 76.61}, "sites": [["Au", "2i", 0.2169, 0.0322, 0.0539], ["C", "2i", 0.018, 0.4035, 0.243], ["C", "2i", 0.0223, 0.1536, 0.2877], ["C", "2i", 0.0727, 0.2683, 0.2063], ["C", "2i", 0.0875, 0.9043, 0.3063], ["C", "2i", 0.091, 0.5005, 0.1667], ["C", "2i", 0.2173, 0.4593, 0.0579], ["C", "2i", 0.2323, 0.3313, 0.5351], ["C", "2i", 0.2608, 0.3231, 0.0227], ["C", "2i", 0.2893, 0.8305, 0.3362], ["C", "2i", 0.3338, 0.2054, 0.4856], ["C", "2i", 0.3894, 0.4478, 0.383], ["C", "2i", 0.412, 0.5824, 0.3235], ["C", "2i", 0.4708, 0.2036, 0.3802], ["C", "2i", 0.5007, 0.6728, 0.6726], ["O", "2i", 0.0706, 0.8257, 0.6063], ["O", "2i", 0.4733, 0.4134, 0.773], ["N", "2i", 0.0974, 0.0294, 0.2357], ["N", "2i", 0.1867, 0.2322, 0.0963], ["N", "2i", 0.2585, 0.4505, 0.4857], ["N", "2i", 0.2946, 0.6929, 0.382], ["H", "2i", 0.01, 0.0689, 0.6062], ["H", "2i", 0.0768, 0.571, 0.6688], ["H", "2i", 0.0287, 0.8386, 0.2505], ["H", "2i", 0.0519, 0.6077, 0.1921], ["H", "2i", 0.1247, 0.3359, 0.6178], ["H", "2i", 0.2149, 0.6784, 0.4654], ["H", "2i", 0.2814, 0.5303, -0.003], ["H", "2i", 0.334, 0.8894, 0.4064], ["H", "2i", 0.3521, 0.288, 0.9358], ["H", "2i", 0.3053, 0.1116, 0.5296], ["H", "2i", 0.3929, 0.8233, 0.2509], ["H", "2i", 0.3974, 0.6681, 0.7557], ["H", "2i", 0.4456, 0.8918, 0.6614], ["Cl", "2i", 0.2366, 0.8059, 0.0164], ["Cl", "2i", 0.3344, 0.059, 0.8445]], "relaxed_in": "r²SCAN+rVV10", "starting_structure": "a measured one from the Crystallography Open Database"}, "ground_state": {"method": "r²SCAN+rVV10", "program": "our DFT code", "energy_above_hull_meV_per_atom": 269, "magnetic_order": "none"}, "notes_on_the_results": {"notes": ["The remaining notes are on the crystal's structure and ground state.", "Its volume ends 6% smaller than in the measured structure from which it began. The calculation leaves out thermal and zero-point expansion.", "In our tests on crystals of molecules, so narrow a gap in r²SCAN+rVV10 was typically 25 to 40% narrower than HSE06's."]}, "run_times": {"this_property": ["Our DFT code, r²SCAN+rVV10 single point with Bader charges (72 atoms, 60 k-points): 98 s on 16 vCPUs (Intel Xeon)."]}}